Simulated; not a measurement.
{"formula": "AgSb(PO4)2", "space_group": "P-3", "property": "large polarons", "method": {"name": "r²SCAN, by Fröhlich's model and Feynman's solution of it, from the band masses, the Born charges and the vibrations at Γ", "program": "dft", "known_error": "In our tests on six simple semiconductors and halides, the electrons' coupling lay within 20% of the value that follows from measurements in five (listed by Devreese, arXiv:cond-mat/0004497) and was half of it in CuCl (whose measured phonon we took from memory), and holes, edges of d or f bands and compounds of Pb, Bi or Po weren't tested."}, "notes": ["Spin–orbit coupling is left out. Where an edge is made of the levels of Sb, other than s levels, it can change that carrier's mass severalfold, and the other values change with the mass.", "Masses are in electron masses, at the polar phonons' energy from each band edge, and α is the Fröhlich coupling. The model leaves out short-range forces, which can trap a carrier whatever its α.", "The remaining notes are on the crystal's structure and ground state.", "r²SCAN puts Cu's and Ag's filled d levels too high, so such a compound's gap is typically 0.8 to 1.5 eV too narrow, and can close.", "With spin–orbit coupling a gap in r²SCAN is usually too narrow, so it needn't be nearer the real one than the gap without."], "caution": "Some of these results are doubtful; see the notes after them.", "structure": {"cell": {"a": 4.737, "c": 7.79}, "sites": [["Ag", "1a", 0, 0, 0], ["Sb", "1b", 0, 0, 0.5], ["P", "2d", "1/3", "2/3", 0.2721], ["O", "2d", "1/3", "2/3", 0.0821], ["O", "6g", 0.0422, 0.3488, 0.348]], "relaxed_in": "r²SCAN", "starting_structure": "a calculated one from the Alexandria database"}, "values": {"electron_frohlich_coupling": null, "electron_polaron_binding_meV": null, "electron_polaron_mass_m_e": null, "hole_frohlich_coupling": null, "hole_polaron_binding_meV": null, "hole_polaron_mass_m_e": null, "mean_longitudinal_polar_phonon_meV": null}, "ground_state": {"method": "r²SCAN", "program": "dft", "energy_above_hull_meV_per_atom": 28, "magnetic_order": "none"}, "notes_on_the_results": {"notes": ["A vibration at Γ is imaginary, at 44i cm⁻¹, so the crystal would distort. That vibration's kinetic energy is 72% Ag and 14% O.", "ε∞ is 3.11. What follows is for the undistorted crystal, and leaves out any vibration that stays imaginary with the long wave's own field. By the others, 1/ε∞ − 1/ε₀, as a mean over directions, is 0.191. The longitudinal polar modes that screen most lie between 11 and 149 meV. One mean stands for them only roughly. Of all this, only ε∞ counts as a value.", "Electrons, at Γ: the conductivity mass is 0.55, and α uses ⟨√m⟩² = 0.55. Summed over the polar modes, α is 2.53, and with a mean phonon of 52 meV the length √(ħ/2mω) is 11.6 Å. The polaron is bound by 136 meV, and its mass is 0.91. None of these numbers for the electrons counts as a value, since the crystal would distort.", "Holes, at Γ: the conductivity mass is 4.2, and α uses ⟨√m⟩² = 4.2, over 2 bands. Summed over the polar modes, α is 7.09, and with a mean phonon of 52 meV the length √(ħ/2mω) is 4.2 Å. The polaron is bound by 424 meV, and its mass is 72. The bands' mixing, which is left out, would make the polaron heavier. By direction and band, the masses run from about 2.1 to 11 or more, so one mass stands for them only roughly. The polaron's binding and mass are unsure, since so strongly coupled a carrier may well trap itself and hop, which a large polaron's model doesn't describe. None of these numbers for the holes counts as a value, since the crystal would distort."]}, "run_times": {"this_property": ["r²SCAN DFPT Γ-point phonons, permittivity and Born charges with their ground state (12 atoms, 150 k-points, further k-points of its own for the field's response): 29 s on 16 vCPUs (AMD EPYC).", "r²SCAN single point with band energies, 4 runs (12 atoms, 75 k-points): from 7 s (bands at 15 k-points) to 15 s (bands at 77 k-points) on 4 vCPUs (AMD EPYC), summing to 37 s.", "Together these used 10 vCPU-minutes."]}}